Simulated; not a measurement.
{"formula": "SrMg4Sn2", "space_group": "P4_2/mnm", "property": "relaxed structure and formation energy", "method": {"name": "r²SCAN", "program": "dft", "known_error": "On alloys and other crystals with few anions or none in our tests, it missed measured formation enthalpies by 0.05 eV per atom and volumes by 1.5% on average. Its competing phases and elements may have used any of our builds. Put on one zero, their energies agreed within 0.13 meV per atom in nine of ten, but about one magnetic run in fifty ended in another state."}, "notes": ["A learned potential took the relaxation's first steps, and DFT finished it. No distortion of lower symmetry was looked for, except any that an order of spins or orbitals brings, so the crystal may be unstable against one.", "The values with spin–orbit coupling rest on a further run, with no atom moved. All the others leave it out.", "The hull is built from a list of measured and predicted phases of these elements, in the same method. Most of those were relaxed by a learned potential and then loosely by DFT, which in a few left the potential's cell as it was.", "The states at the Fermi level are averaged over about 0.1 eV.", "The formation energy is relative to fcc Sr (ferromagnetic in r²SCAN, unlike the real metal; the moments lower that metal by about 8 meV per Sr atom), hcp Mg and grey Sn.", "Our list of phases has no other structure of this formula, so none was compared.", "r²SCAN puts grey tin, the reference for Sn, about 0.1 eV per atom too far below white tin, the metal (against the real difference in Mehl et al., arXiv:2010.07168). So a metal's formation energy can be about 0.1 eV too high for each Sn atom, as our fit to measured intermetallics also finds, with a wide scatter. That changes its energy above the hull only where elemental Sn is a competing phase."], "values": {"formation_energy_eV_per_atom": -0.38, "energy_above_hull_meV_per_atom": 17, "cohesive_energy_eV_per_atom": 2.55, "band_gap_eV": 0.0, "states_at_fermi_level_per_eV_per_atom": 0.38, "unenhanced_sommerfeld_coefficient_mJ_per_K2_per_mol_of_atoms": 0.9, "density_g_per_cm3": 3.81, "volume_Å3_per_atom": 26.31, "magnetic_order": "none", "formation_energy_with_spin_orbit_eV_per_atom": -0.382, "band_gap_with_spin_orbit_eV": 0.0, "states_at_fermi_level_with_spin_orbit_per_eV_per_atom": 0.38, "dimensions_of_bonding": 3, "is_polar": false, "nearest_neighbours_Å": {"Mg–Sn": 2.94, "Sr–Sn": 3.55}, "neighbours": {"Sr": "6 Sn (4 at 3.55 and 2 at 3.62 Å) and 12 Mg (8 at 3.92 and 4 at 3.93 Å)", "Mg": "3 Sn (1 at 2.94 and 2 at 2.95 Å), 6 Mg (2 at 3.22 and 4 at 3.24 Å) and 3 Sr (2 at 3.92 and 1 at 3.93 Å)", "Sn": "6 Mg (2 at 2.94 and 4 at 2.95 Å) and 3 Sr (2 at 3.55 and 1 at 3.62 Å)"}, "lowest_mixture_of_other_formulas": [{"formula": "Mg2Sn", "space_group": "Fm-3m", "share_of_atoms": 0.429, "formation_energy_eV_per_atom": -0.26, "structure_is_from": "the Materials Project"}, {"formula": "SrMgSn", "space_group": "Pnma", "share_of_atoms": 0.429, "formation_energy_eV_per_atom": -0.667, "structure_is_from": "the Materials Project"}, {"formula": "Mg", "share_of_atoms": 0.143}], "energy_above_that_mixture_meV_per_atom": 17}, "structure": {"cell": {"a": 8.939, "c": 4.61}, "sites": [["Sr", "2a", 0, 0, 0], ["Mg", "8i", 0.1566, 0.5888, 0], ["Sn", "4f", 0.2862, 0.2862, 0]], "relaxed_in": "r²SCAN", "before_relaxation": {"source": "a calculated one from the Alexandria database", "space_group": "P4_2/mnm", "cell": {"a": 8.97, "c": 4.638}, "sites": [["Sr", "2a", 0, 0, 0], ["Mg", "8i", 0.1575, 0.589, 0], ["Sn", "4f", 0.2876, 0.2876, 0]]}}, "notes_on_the_results": {"notes": ["The relaxed crystal is itself among the listed phases, one from Alexandria.", "No moments survive from a start with parallel spins."]}, "run_times": {"relaxation_and_ground_state": ["The learned potential PET-MAD, first guess at the structure, which DFT may not use (14 atoms): 13 s on 4 vCPUs (AMD EPYC).", "r²SCAN single point, 4 runs (14 atoms): from 11 s (80 k-points, light settings) to 21 s (80 k-points, spin-polarised, light settings) on 4 vCPUs (AMD EPYC), summing to 70 s.", "r²SCAN relaxation (14 atoms, 108 k-points, 5 steps): 11 s on 16 vCPUs (AMD EPYC).", "r²SCAN single point with band energies (14 atoms, 160 k-points, bands at 74 k-points): 12 s on 16 vCPUs (AMD EPYC).", "r²SCAN single point with density of states (14 atoms, 64 k-points, 512-point k-mesh for the density of states): 13 s on 16 vCPUs (AMD EPYC).", "r²SCAN+SOC single point with density of states (14 atoms, 64 k-points, 512-point k-mesh for the density of states): 27 s on 16 vCPUs (AMD EPYC).", "Together these used 22 vCPU-minutes."]}}